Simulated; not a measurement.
{"material": "amorphous SiO₂/largely crystalline HfO₂ with an oxide layer of 75% Na and 25% Ti", "family": "dipole layers between amorphous silica and largely crystalline hafnia", "design": {"dopant": "Ti", "codopant": "Na", "share": 75}, "added_cations_1e14_per_cm2": {"Na": 5.44, "Ti": 1.81}, "method": "Learned potentials made this structure. NEP89 quenched the two films, and PET-MAD relaxed them, and then, with every mass set to 25 u, melted the middle of the stack at 5000 K, held it at 3200 K for 4.5 ps, cooled it to 1400 K in 9 ps and then to 100 K, and relaxed it. r²SCAN at 500 eV (PAW, Γ point, dipole correction) then relaxed it for up to 12 steps, towards 0.12 eV/Å. Atoms tagged 0 stayed where the potentials put them, and those tagged 2 moved as one body. The undoped stacks' and crystalline oxides' values were calculated beforehand in the DFT code, with the same PAW files. A threshold shift is the vacuum step of a blank, which is the same stack with a layer of HfO₂, less this stack's.", "check_against_measurements": "This method missed its check: for six elements, differences between mean shifts were 0.32 V off, where 0.25 was allowed and predicting no change gives 0.44. That supports a large change's direction, and not its size. The other quantities are unchecked. No measured shift was compared for Na. Measured with Ti alone, in other stacks: about +0.25 V for 1 nm of its oxide (Maeng et al., Applied Physics Letters 96, 082905, 2010).", "limits": "There is no silicon channel, gate metal or fixed charge, and the layer was put at the interface by hand. The potentials have no explicit long-range electrostatics. PET-MAD's energies favour large dipoles more than r²SCAN's do, so it probably exaggerates differences between layers. The slab's free faces can set its gap. The melt's height is fixed by an assumed volume for each oxide, which the added thickness mostly repeats.", "note": "This is one small glass. Its step scatters from glass to glass by 0.6 to 1.2 V, depending on the layer, so only the mean of many is a prediction. A state's shares are as the DFT code divides it among the atoms, and another division would give other shares.", "zero_of_the_shifts": "The blank only adds HfO₂ to HfO₂, which should shift nothing, yet its vacuum step lies 0.26 ± 0.05 V from that of the stack with no layer, for an unknown cause. So the zero of these shifts is unsure by about that much, and those from the blank were mostly more negative than the measured ones.", "threshold_shift_of_all_cells_V": {"mean": -1.309, "standard_error": 0.075, "cells": 128, "mean_from_the_stack_with_no_layer": -1.045}, "r2SCAN": {"vacuum_step_hafnia_less_silica_eV": -0.826, "slab_gap_eV": 3.881, "highest_filled_state_shares": {"Si": 0.0, "O": 0.94, "Hf": 0.05, "Ti": 0.0, "Na": 0.01}, "lowest_empty_state_shares": {"Si": 0.01, "O": 0.2, "Hf": 0.06, "Ti": 0.73, "Na": 0.0}, "threshold_shift_V": -0.547, "largest_force_left_eV_per_angstrom": 0.073, "dopants": {"Na": {"effective_coordination_number": 4.3, "oxygen_bond_angstrom": 2.367, "share_of_its_oxygens_on_Si": 0.58, "share_of_its_oxygens_on_Hf": 0.5}, "Ti": {"effective_coordination_number": 4.98, "oxygen_bond_angstrom": 1.907, "share_of_its_oxygens_on_Si": 0.36, "share_of_its_oxygens_on_Hf": 0.64}}, "Si_O_Si_bridges": 41, "oxygens_on_one_Si": 14, "O_O_bonds": 0}, "structure_from_the_learned_potentials": {"cell_angstrom": [10.5, 10.5, 28.0], "elements": "Si Si Si O Si O Si O O O O Si Si Si Si O O Si O Si Si O O Si O Si O O Si O O Si O Si O Si Si O Si Si Si O O O O O O O O Si O O O O Si O O O O O O O O O O O O O O O O O O Hf Hf O O O O O O O O O Hf O O O O O O O O Hf O O O Hf O Hf O O Hf O Hf Hf Hf O O O Hf O O Hf Hf O O Hf O O Hf Hf O O O Hf Hf O O Hf Hf O Hf O O O O Hf Hf O O Hf O O Ti Ti Na O O Na O Na O O Na O Na Na O", "tags": "101111000111011101011101101001101000010001110000010101001001000001010111211112112111222122212111221211221122222222112222112121111211212112121221111111111111111", "positions_angstrom": [[4.754, 10.343, 14.057], [4.583, 10.281, 6.015], [3.112, 5.406, 11.047], [8.917, 0.739, 9.657], [7.013, 9.057, 12.574], [8.387, 3.89, 9.956], [7.96, 3.932, 8.4], [3.571, 0.845, 5.257], [2.392, 4.998, 7.519], [2.006, 5.554, 12.192], [5.911, 6.791, 9.619], [5.976, 6.433, 11.202], [2.43, 1.911, 5.774], [3.14, 2.402, 14.387], [4.139, 2.614, 10.342], [3.149, 1.224, 9.981], [4.439, 0.126, 7.618], [6.878, 5.736, 16.844], [9.932, 1.533, 7.273], [8.612, 5.156, 10.958], [5.127, 3.847, 15.767], [3.249, 9.654, 14.118], [4.771, 2.489, 8.795], [9.258, 10.072, 10.821], [3.126, 3.855, 10.536], [3.667, 1.329, 8.419], [3.061, 6.32, 9.688], [2.744, 3.464, 5.345], [8.448, 7.494, 6.571], [6.308, 7.654, 12.186], [9.96, 0.137, 12.094], [3.612, 7.319, 6.302], [3.981, 7.603, 16.884], [7.721, 10.218, 5.833], [0.664, 5.128, 5.653], [2.115, 6.365, 8.35], [6.062, 6.389, 8.04], [0.813, 5.472, 14.986], [2.249, 4.91, 5.894], [8.604, 1.15, 8.127], [9.87, 1.815, 5.669], [5.244, 2.435, 11.407], [10.075, 8.828, 10.118], [8.8, 6.524, 10.1], [9.361, 3.34, 5.332], [0.924, 1.578, 5.204], [7.606, 2.42, 7.942], [9.434, 7.773, 7.849], [8.337, 8.736, 5.531], [9.894, 7.429, 9.33], [4.711, 6.505, 7.18], [4.392, 1.436, 13.915], [7.852, 10.403, 7.446], [4.589, 5.757, 11.696], [9.651, 4.77, 6.075], [9.295, 4.494, 7.648], [0.688, 6.513, 9.082], [6.132, 10.405, 5.488], [3.072, 6.178, 5.245], [7.118, 5.331, 11.608], [4.128, 8.732, 5.715], [7.008, 7.414, 7.265], [8.808, 6.131, 5.741], [6.715, 4.896, 8.03], [2.352, 7.602, 7.311], [7.721, 9.58, 11.194], [8.712, 0.802, 5.09], [0.533, 0.598, 14.416], [2.51, 1.845, 7.401], [3.836, 3.851, 14.77], [5.603, 9.682, 15.266], [9.791, 4.956, 11.987], [8.656, 1.723, 22.837], [3.281, 7.106, 18.712], [8.667, 0.106, 18.768], [8.28, 1.367, 15.064], [5.747, 10.072, 12.776], [8.626, 3.474, 20.882], [9.661, 3.568, 16.963], [5.393, 5.346, 16.342], [0.972, 8.709, 22.91], [4.423, 0.116, 17.368], [7.337, 2.777, 17.15], [1.602, 6.764, 17.589], [4.781, 5.211, 21.367], [8.66, 8.715, 22.846], [8.623, 10.462, 20.89], [9.514, 10.093, 16.926], [5.9, 3.464, 21.07], [3.41, 1.715, 22.849], [8.629, 6.973, 20.881], [4.635, 1.75, 19.322], [0.656, 6.967, 21.081], [3.318, 3.373, 18.716], [1.743, 10.222, 17.135], [9.782, 5.216, 19.169], [3.412, 8.706, 22.837], [7.37, 6.964, 22.463], [2.143, 1.75, 18.944], [10.036, 5.219, 21.368], [4.673, 2.992, 17.094], [7.346, 1.691, 19.314], [7.365, 3.469, 22.463], [3.377, 6.944, 20.889], [8.564, 6.812, 18.774], [3.012, 0.008, 18.802], [10.036, 8.714, 21.38], [3.371, 10.468, 20.892], [3.372, 3.455, 20.883], [3.41, 5.202, 22.843], [10.037, 1.716, 21.375], [0.97, 1.717, 22.905], [0.967, 5.217, 22.901], [7.368, 10.466, 22.471], [5.457, 8.874, 17.09], [9.662, 6.969, 17.141], [0.648, 3.466, 21.084], [2.121, 10.462, 22.48], [6.221, 8.712, 22.894], [0.65, 10.464, 21.097], [8.538, 3.333, 18.703], [5.96, 1.463, 17.862], [6.215, 5.215, 22.892], [4.622, 8.665, 19.191], [8.657, 5.223, 22.834], [0.414, 5.205, 16.942], [0.692, 4.381, 13.32], [2.01, 2.812, 13.281], [6.946, 10.128, 17.872], [2.12, 6.958, 22.474], [0.546, 8.58, 17.497], [1.942, 8.738, 19.084], [4.78, 1.716, 21.373], [6.949, 7.327, 17.326], [6.218, 1.722, 22.896], [9.838, 1.728, 19.138], [7.331, 5.158, 18.354], [4.788, 8.71, 21.37], [9.309, 10.282, 14.836], [5.896, 10.465, 21.086], [9.563, 8.698, 19.168], [2.12, 3.462, 22.472], [5.902, 6.961, 21.072], [4.126, 5.257, 19.183], [8.269, 3.224, 15.407], [1.868, 10.27, 15.258], [1.517, 0.892, 12.001], [2.508, 1.597, 15.613], [1.896, 4.095, 17.568], [2.641, 7.039, 15.019], [7.952, 5.303, 15.746], [5.817, 3.855, 12.841], [0.703, 8.697, 15.406], [6.384, 3.36, 14.888], [6.602, 0.994, 10.597], [8.092, 8.939, 13.789], [9.16, 6.891, 14.67], [0.786, 1.926, 17.174], [9.538, 3.549, 14.195]]}, "structure_after_r2SCAN": {"cell_angstrom": [10.5, 10.5, 28.0], "elements": "Si Si Si O Si O Si O O O O Si Si Si Si O O Si O Si Si O O Si O Si O O Si O O Si O Si O Si Si O Si Si Si O O O O O O O O Si O O O O Si O O O O O O O O O O O O O O O O O O Hf Hf O O O O O O O O O Hf O O O O O O O O Hf O O O Hf O Hf O O Hf O Hf Hf Hf O O O Hf O O Hf Hf O O Hf O O Hf Hf O O O Hf Hf O O Hf Hf O Hf O O O O Hf Hf O O Hf O O Ti Ti Na O O Na O Na O O Na O Na Na O", "tags": "101111000111011101011101101001101000010001110000010101001001000001010111211112112111222122212111221211221122222222112222112121111211212112121221111111111111111", "positions_angstrom": [[4.848, 10.439, 13.894], [4.583, 10.281, 6.015], [3.138, 5.435, 10.984], [8.96, 0.743, 9.659], [7.019, 9.054, 12.47], [8.363, 3.916, 9.964], [7.96, 3.932, 8.4], [3.571, 0.845, 5.257], [2.392, 4.998, 7.519], [2.059, 5.669, 12.13], [5.925, 6.818, 9.604], [5.982, 6.465, 11.182], [2.43, 1.911, 5.774], [3.248, 2.489, 14.218], [4.108, 2.645, 10.319], [3.125, 1.252, 9.975], [4.439, 0.126, 7.618], [7.001, 5.804, 16.622], [9.932, 1.533, 7.273], [8.631, 5.206, 10.934], [5.239, 3.922, 15.579], [3.345, 9.768, 13.9], [4.771, 2.489, 8.795], [9.238, 10.024, 10.779], [3.089, 3.898, 10.445], [3.667, 1.329, 8.419], [3.094, 6.375, 9.65], [2.744, 3.464, 5.345], [8.448, 7.494, 6.571], [6.179, 7.706, 12.174], [9.825, 0.08, 12.135], [3.612, 7.319, 6.302], [4.08, 7.678, 16.665], [7.721, 10.218, 5.833], [0.664, 5.128, 5.653], [2.115, 6.365, 8.35], [6.062, 6.389, 8.04], [0.878, 5.535, 14.836], [2.249, 4.91, 5.894], [8.604, 1.15, 8.127], [9.87, 1.815, 5.669], [5.208, 2.536, 11.394], [10.151, 8.838, 10.106], [8.785, 6.568, 10.063], [9.361, 3.34, 5.332], [0.924, 1.578, 5.204], [7.606, 2.42, 7.942], [9.434, 7.773, 7.849], [8.337, 8.736, 5.531], [9.916, 7.436, 9.32], [4.711, 6.505, 7.18], [4.529, 1.536, 13.814], [7.852, 10.403, 7.446], [4.624, 5.716, 11.628], [9.651, 4.77, 6.075], [9.295, 4.494, 7.648], [0.69, 6.492, 9.084], [6.132, 10.405, 5.488], [3.072, 6.178, 5.245], [7.165, 5.421, 11.628], [4.128, 8.732, 5.715], [7.008, 7.414, 7.265], [8.808, 6.131, 5.741], [6.715, 4.896, 8.03], [2.352, 7.602, 7.311], [7.719, 9.468, 11.043], [8.712, 0.802, 5.09], [0.657, 0.707, 14.202], [2.51, 1.845, 7.401], [3.943, 3.944, 14.585], [5.695, 9.729, 15.069], [9.863, 5.037, 11.893], [8.761, 1.808, 22.613], [3.371, 7.184, 18.488], [8.784, 0.182, 18.529], [8.362, 1.397, 14.81], [5.858, 10.201, 12.614], [8.731, 3.559, 20.659], [9.765, 3.624, 16.75], [5.514, 5.428, 16.121], [1.076, 8.794, 22.687], [4.533, 0.187, 17.149], [7.464, 2.803, 16.936], [1.697, 6.855, 17.374], [4.885, 5.296, 21.143], [8.764, 8.8, 22.623], [8.728, 10.547, 20.667], [9.616, 10.184, 16.682], [6.005, 3.55, 20.847], [3.515, 1.801, 22.625], [8.734, 7.058, 20.658], [4.741, 1.822, 19.106], [0.761, 7.053, 20.858], [3.43, 3.454, 18.504], [1.841, 10.308, 16.929], [9.891, 5.304, 18.939], [3.517, 8.791, 22.613], [7.475, 7.049, 22.24], [2.256, 1.832, 18.729], [10.141, 5.304, 21.144], [4.793, 3.07, 16.897], [7.452, 1.766, 19.109], [7.47, 3.554, 22.239], [3.482, 7.03, 20.665], [8.665, 6.905, 18.552], [3.118, 0.093, 18.584], [10.141, 8.799, 21.156], [3.476, 10.553, 20.668], [3.476, 3.541, 20.66], [3.515, 5.287, 22.619], [10.142, 1.802, 21.152], [1.074, 1.802, 22.682], [1.072, 5.302, 22.677], [7.472, 10.551, 22.247], [5.561, 8.935, 16.898], [9.756, 7.061, 16.925], [0.753, 3.552, 20.861], [2.226, 10.548, 22.257], [6.326, 8.797, 22.671], [0.754, 10.549, 20.873], [8.644, 3.399, 18.486], [6.07, 1.519, 17.662], [6.32, 5.3, 22.669], [4.731, 8.739, 18.966], [8.762, 5.308, 22.61], [0.498, 5.281, 16.792], [0.776, 4.432, 13.204], [2.127, 2.882, 13.1], [7.048, 10.183, 17.688], [2.224, 7.044, 22.25], [0.643, 8.671, 17.274], [2.044, 8.823, 18.868], [4.884, 1.801, 21.149], [7.06, 7.392, 17.112], [6.322, 1.807, 22.672], [9.946, 1.807, 18.92], [7.452, 5.22, 18.124], [4.893, 8.795, 21.147], [9.421, 10.344, 14.524], [6.0, 10.551, 20.863], [9.678, 8.783, 18.946], [2.225, 3.548, 22.248], [6.007, 7.046, 20.848], [4.234, 5.342, 18.964], [8.37, 3.251, 15.21], [1.966, 10.366, 15.064], [1.43, 0.936, 11.942], [2.601, 1.698, 15.442], [2.001, 4.19, 17.387], [2.711, 7.122, 14.788], [8.073, 5.357, 15.529], [5.758, 4.005, 12.765], [0.798, 8.795, 15.169], [6.487, 3.412, 14.702], [6.782, 1.187, 10.94], [8.126, 8.925, 13.645], [9.286, 6.977, 14.521], [0.885, 2.012, 16.973], [9.664, 3.533, 14.007]]}, "run_times": ["melt and quench of 2 cells with the learned potential PET-MAD, 64 runs (159 atoms): 2,550 to 6,234 s each on 4 vCPUs (AMD EPYC, Intel Xeon).", "r²SCAN relaxation, 128 runs (159 atoms): 99 to 938 s each on 16 vCPUs (AMD EPYC, Intel Xeon).", "HSE06 single point, 4 runs (159 atoms): 542 to 815 s each on 16 vCPUs (AMD EPYC, Intel Xeon)."]}